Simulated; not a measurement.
{"formula": "Mg4IrZn2", "space_group": "R-3m", "property": "Mössbauer parameters", "of": {"nucleus": "193Ir"}, "method": {"name": "r²SCAN", "program": "dft", "known_error": "These runs use's own PAW data, which differ from the ground state's."}, "notes": ["Spin–orbit coupling is left out, which can move the gradients at and beside Ir. In our tests it moved some heavy elements' by next to nothing, and Bi's in Bi₂Se₃ by over half."], "structure": {"cell": {"a": 4.465, "c": 21.686}, "sites": [["Mg", "6c", 0, 0, 0.1263], ["Mg", "6c", 0, 0, 0.3754], ["Ir", "3a", 0, 0, 0], ["Zn", "6c", 0, 0, 0.2554]], "relaxed_in": "r²SCAN", "starting_structure": "a calculated one from the Alexandria database"}, "values": {"sites": {"Ir": {"isomer_shift_mm_per_s": 0.07, "quadrupole_splitting_mm_per_s": 0.14}}}, "ground_state": {"method": "r²SCAN", "program": "dft", "energy_above_hull_meV_per_atom": 85, "magnetic_order": "none"}, "notes_on_the_results": {"notes": ["The parameters are for atoms at rest. Velocities are for the γ ray of 73 keV. The splitting has the sign of eQVzz, for the ground level's tabulated quadrupole moment Q of +751 mb (Stone, IAEA, INDC(NDS)-0833, 2021).", "At Ir, a coarser mesh of k-points changes the quadrupole splitting by 0.06 mm/s.", "So its gradient, in 10²¹ V/m², isn't given as a value: Vzz = +0.92 along c (towards a neighbouring Mg) and η = 0.", "By Löwdin's projections in the DFT code, Ir's d orbitals hold 8.75 electrons, and dxy + dx²−y² − (dxz + dyz)/2 − dz² is +0.07, with z along the axis of Vzz. These counts move charge from anions to cations, so they compare only between sites with like neighbours, and to about 0.03 electron. A positive imbalance makes Vzz more positive, but uneven p orbitals, which aren't counted, often outweigh it.", "The isomer shift is against Ir metal, from the density at the nucleus by a straight line that is fitted to the measured shifts of 7 sites. So few sites make the known error itself unsure, and five of them are complex ions, which we calculated in salts of our own choice."]}, "run_times": {"this_property": ["r²SCAN single point with electric field gradients (7 atoms, 4,000 k-points): 50 s on 4 vCPUs (Intel Xeon).", "r²SCAN single point with electric field gradients on a coarser k-mesh as a check (7 atoms, 1,372 k-points): 31 s on 4 vCPUs (Intel Xeon).", "r²SCAN single point (7 atoms, 864 k-points): 23 s on 4 vCPUs (Intel Xeon).", "Together these used 6.9 vCPU-minutes."]}}